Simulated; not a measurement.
{"formula": "CaRhPd2B", "space_group": "P4/mmm", "property": "orbital make-up of the electronic states", "method": {"name": "r²SCAN, with Löwdin's projections of the states", "program": "our DFT code", "known_error": "In our tests on 61 crystals, our DFT code and VASP agreed within 0.05 eV on a centre and 1 point on a share nine times in ten, but another choice of orbitals often changes a share by 10 to 60% of itself, and typically moves a centre by 0.1 eV, or by 0.3 for an early metal's d and 0.7 for a metal's p."}, "notes": ["Our DFT code projects the states on free atoms' orbitals, made orthogonal by Löwdin's method, and our own script averages over energy, so counts and shares are approximate.", "A shell's centre is the mean energy of the middle 80% of its filled states, over all its element's atoms, and its marks are the means around their 10% and 90% points. Its count includes its share of the bonds, so a formally empty shell has one too.", "Energies are from the Fermi level, and states are counted down to −12 eV, or −17 for B 2p. A shell may have gaps between its marks, so its centre is a mean and needn't be a level. Weight in a distant band can pull a mark far out, and the centre too.", "Densities of states are of both spins, and are converged to about 5%, except beside narrow peaks and in dips. Those at the Fermi level are averaged over about 0.1 eV, so beside a steep edge they take in its tail.", "The rest of the states lies in shells that aren't named, such as most elements' outer s, or in no orbital, as between the atoms. Most metals' empty p shells aren't projected on, so their neighbours' counts and shares take in part of that weight.", "The empty d shell of Ca is projected on for the shares, and not for the counts.", "The d shell of Ca is wide enough to take in part of the neighbours' states, so its weight at the Fermi level can be too high."], "values": {"filled_shells": {"Rh 4d": {"electrons_per_atom": 8.5, "centre_eV": -2.41, "lower_mark_eV": -5.0, "upper_mark_eV": -1.2}, "Pd 4d": {"electrons_per_atom": 9.3, "centre_eV": -3.49, "lower_mark_eV": -5.4, "upper_mark_eV": -1.8}, "B 2p": {"electrons_per_atom": 2.5, "centre_eV": -4.52, "lower_mark_eV": -6.4, "upper_mark_eV": -1.3}}, "states_at_the_fermi_level_per_eV_per_atom": 0.14, "mean_states_per_eV_per_atom_in_ranges_from_the_fermi_level": {"−1.5 to 0 eV": 0.56, "−0.3 to 0 eV": 0.081, "0 to 0.3 eV": 0.2, "0 to 1.5 eV": 0.37}, "shares_at_the_fermi_level_percent": {"Pd 4d": 30, "B 2p": 22, "Rh 4d": 13, "Ca 3d": 4, "the rest": 30}, "states_at_the_fermi_level_per_eV_per_atom_of_its_element": {"Ca 3d": 0.031, "Rh 4d": 0.089, "Pd 4d": 0.1, "B 2p": 0.15}}, "structure": {"cell": {"a": 4.262, "c": 4.148}, "sites": [["Ca", "1a", 0, 0, 0], ["Rh", "1c", 0.5, 0.5, 0], ["Pd", "2e", 0, 0.5, 0.5], ["B", "1d", 0.5, 0.5, 0.5]], "relaxed_in": "r²SCAN", "starting_structure": "a calculated one from the Alexandria database"}, "ground_state": {"method": "r²SCAN", "program": "our DFT code", "energy_above_hull_meV_per_atom": 78, "magnetic_order": "none"}, "notes_on_the_results": {"notes": ["Within 1.5 eV of the Fermi level the density of states, per eV and atom and averaged over about 0.1 eV, is highest (1.69) at the lower end of that range. Within 1.5 eV of the Fermi level it is lowest (0.074) at −0.20 eV."]}, "run_times": {"this_property": ["Our DFT code, r²SCAN single point with density of states, 2 runs (5 atoms, 576 k-points, 16×16×16 k-mesh for the density of states): 25 to 35 s each on 4 vCPUs (AMD EPYC).", "Of these, the runs added for the analysis of the shells (methods run: r²SCAN) used 1.7 vCPU-minutes.", "Of these, the runs added for the analysis of the Fermi level (methods run: r²SCAN) used 2.3 vCPU-minutes.", "A calculation may also rest on runs that weren't added for it."]}}